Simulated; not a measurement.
{"film": "RuAl", "face": "RuAl(100)", "precursor": "RuCl4", "co_reactants": ["Al(CH3CH(CH2)CH3)3"], "abbreviations": {"CH3CH(CH2)CH3": "isobutyl, C4H9"}, "about": "A calculated cycle of thermal atomic layer deposition (ALD), in growth on one face of the film itself, so it says nothing of nucleation on another material. Its values are calculated, and use a measurement only where they say so. The precursor and the process may never have been tried, and volatility wasn't calculated. * marks an adsorbed species, (g) a gas and (s) a solid. Formulas show which atoms are joined, and no multiple bonds.", "caveat": "In rev-vdW-DF2's tests of this slab with Cl, CO and an adatom, a finer k-mesh than the energies' moved an energy of adsorption by up to 0.02 eV (0.9%), a wider cell (where the site was the same) by 0.02 eV (0.9%), and more held layers by 0.02 eV (1.2%), where the percentages are of those energies' mean size.", "series": ["Thermal ALD on RuAl(100) with Al(CH3CH(CH2)CH3)3, in which the metal's precursor changes", "Thermal ALD on RuAl(100) from RuCl4, in which the co-reactant changes", "Thermal ALD from RuCl4 and Al(CH3CH(CH2)CH3)3, in which the film or its face changes"], "conditions": "RuCl4 at 10 Pa for 2 s, then Al(CH3CH(CH2)CH3)3 at 100 Pa for 10 s, each followed by 5 s in vacuum. Single RuCl4 units are in equilibrium with larger molecules, which are taken to land as such units with no barrier.", "method": {"slab": "The slab was cut from the crystal at rev-vdW-DF2's lattice (a = 2.993 Å), and is 8.8 Å thick, with its lowest 57% of atoms held and Al outermost. In rev-vdW-DF2 it had the lowest surface energy of 8 endings of 5 low-index faces that aren't polar, each in its smallest cell, at chemical potentials midway between those of the film's equilibria with its two neighbouring solids.", "dft": "Plane-wave PAW DFT in our DFT code. Each adsorbed fragment and each step was calculated alone on a slab about 11 to 14 Å wide. Learned potentials proposed poses and paths, and rev-vdW-DF2 gave the structures and the adsorbates' harmonic vibrations. r²SCAN+rVV10, optB88-vdW and RPBE are single points on those. optB88-vdW is close kin to rev-vdW-DF2, so their agreement shows little. RPBE has no dispersion, and can leave a molecule unbound on those structures, which acts as a false barrier to its landing, so its kinetics means little for bulky precursors.", "network": "The steps were listed by rule: the loss of each ligand, the scissions of small fragments, chosen transfers of H and of ligands, and the ways to volatile products. A step outside that list may be faster. A metal complex or silane that any of our cycles doses is taken only in the pose in which it lands, even where a step makes it on the face. Some have a form that is lower by 0.2 to about 2 eV, so such a step can be far too slow. A larger ligand breaks down only by the one or two routes that a rough search with the learned potential PET-MAD found easiest, and takes H in one order. That choice matters: for one Ru precursor, adding other cycles' carbon fragments cut the growth 7 to 600 times, and the precursor's own deposition thousands of times. The co-reactant by itself runs on all this cycle's steps, which depend on the precursor's ligands, so its own deposit, and whether growth counts as self-limited, can differ greatly between cycles on one face.", "rates": "Harmonic transition-state theory, on the adsorbates' own modes less a saddle's lowest, with those under 50 cm⁻¹ raised to that, and ideal gases with their full entropy. There's no tunnelling, and equivalent paths count once. Diffusion and a molecule's landing in its adsorbed state are assumed to have no barrier. An atom joins or leaves a solid, with no barrier, as a bare adatom. On a flat face a lone one usually lies well above the solid, so the last ligand may leave more easily at a real step or island. A metal atom can also do so with one of the face's O, as at a kink, and in a further run with one halogen. Either can give etching, which may or may not be real. Where DFT's layers of a compound film's own elements, or of Al or Zn, gather into islands, atoms also pass straight between those and the solids, which can speed etching as well as growth, though a step's values are a lone adatom's. Other atoms first have to leave theirs.", "simulation": "Our own mean-field rate equations, with 15 sites a nm² and nothing fitted to measurements, ran from the clean face for up to 100 cycles. Residues can go on building up for thousands, so even a growth that isn't marked as still changing may later fall, or stop. By-products never return, one with a metal, Si or B but no C or H leaves no faster than its vapour pressure in that functional allows (where it isn't also a reactant, and the calculated solids and 100 Pa of O2 can make it up; RPBE's is often many powers of ten above the others', and can give false etching), and the face keeps its structure. In a cycle, residues stay on top and block the face, and a solid that their chemical potentials favour is only noted. The precursor was also run by itself, on the steps that all its cycles on this face share, and once more with its metal's carbides, nitrides, oxides and phosphides free to grow and one atomic layer of the film within reach. Any carbon of its own can also become graphite, with no barrier, in a third such run, and in no other. In those three its own O, and its N except on a nitride, are crowded as its other fragments are. No other solid has a surface of its own, so the model can miss the growth of an oxide that ends a real window. The cycles ended sooner only where they repeated exactly, or were very slow to integrate. Any others are marked as still changing if their deposit varied by over 5% plus 0.005 atoms a nm² in the last 30, unless they swing. A swing's mean can depend on the time steps. The metal and each calculated compound of the film's two elements can grow, with no barrier to nucleation or to mixing, though a bare metal atom reaches a compound only through its pure solid, and one atomic layer of the earlier film can react in each cycle, or in the whole of a reactant's run by itself. Many windows rest on that depth. Bare foreign adatoms that are under 1e-20 a site name no solid, unless the face also holds islands of them, or bare carbon chains. A gas whose solids weren't calculated is assumed to have another halide's vapour pressure: RuCl3 takes RuI3's. In rev-vdW-DF2 at 300 °C, 37 pairs of one metal's like chlorides, bromides and iodides, of which at least one was under 100 Pa, differed by a mean 0.8 powers of ten (6% of the free energy of vaporisation), and Mo's and Rh's fluorides by up to 4.", "crowding": "A fragment's binding weakens as in DFT's layers of it, or of one with the same two or more atoms other than H, and steeply beyond the densest, which a small cell can make too sharp for a large ligand. Any other, and NH3, is raised by the layer's spreading pressure times its van der Waals footprint, and if it's volatile by at most its binding. Any attraction in DFT's layers is left out, unless single atoms gather into islands. A gas with a calculated vapour pressure counts as volatile above 1e-4 Pa, a sharp switch that can itself start or stop the growth. Only this cycle's own layers lend their curves, so another cycle on this face may crowd the same fragment differently. A molecule that may lie on top of the layer takes almost no room, so one that evaporates slowly can pile up past a layer. A metal complex's saddle is raised as its reactants are, and any other by the mean of its two sides. There are no hydrogen bonds between unlike species, so NH3 and H2O are hindered too much. In 5678 of our rev-vdW-DF2 calculations of a fragment or a saddle in a layer of another, made after this rule was chosen, the mean rise was 0.52 eV, and 0.80 eV by this rule, whose mean error was 0.50 eV (77% of the rises' mean size). 40% of those layers were of O, CO, Cl or F, and 75% on pure metals. A full layer can jam, since a step's products need their whole size in it, which can give a false lack of growth. Growth can be very sensitive to those sizes: making one residue 7% smaller cut one cycle's a hundredfold, and giving fragments that differ only in H their own sizes, in place of one, moved some onsets by over 200 K, in several functionals alike. The model also assumes that H crowds only H, that bare metal atoms crowd only each other, that a co-reactant's own O, N, halogen, Si, B, Al or Zn species crowd only each other (but for O beside a halide or oxide precursor), and that all the rest crowd each other. In DFT's layers those groups do crowd each other. The assumption stands in for a real layer's defects and for reactions on top of it, so the groups' amounts can add up to more than a real face holds. One further run has a single group. Where a layer was calculated in two cells, and its lone fragment binds more strongly in the wider one than in the narrower, that gain is left out, as is any smaller repulsion."}, "checks_against_measurements": ["This model missed our pass mark against published processes (70% of each outcome right, and temperatures within 50 K, better than guessing their median and 75% in order). So did an earlier version, whose cases guided its changes. It ran at its own doses, on flat faces, and is fitted to no case, but wasn't built blind to any. Growth counted, self-limited or not, at any temperature that the paper tried, unless one foreign solid stayed favoured. The figures are rev-vdW-DF2's. Its new cases are too few for a pass. Of 6 processes that grew the metal, it grew it in 3, but all of those are just old cases with one more dose. In 6 that grew an oxide or a nitride, it grew no metal, but nothing else either. For 7 precursors, its temperatures of decomposition were a mean 219 K from the published ones (42% of the absolute temperature; +162 K with its sign), or 120 K (23%; +40 K) if their carbon can become graphite, against 85 K for guessing their median. Many of the published ones are only upper bounds, and one is disputed. On the old cases, which are no test of the changes, it grew the metal in 19 of the 24 that did (RPBE in 4, and rev-vdW-DF2 in 2 if every adsorbate crowds every other), and wrongly in 3 of the 11 that didn't. It was off by 78 K (16%; +58 K) in 18 lowest reported temperatures of growth, against 47 K for guessing, and by 267 K (50%; +255 K) in 8 of decomposition, or 126 K (24%; +37 K) with graphite, against 86 K. Temperatures outside 50 to 650 °C count as those ends, and without graphite 9 of the 15 precursors didn't decompose below 650 °C. Most of the processes that grew the metal burn the ligands of Ru, Rh or Ir, and none confirms the model's growth from a chloride, or of a silicide or an aluminide.", "Against the tabulated enthalpies of 26 whole reactions of 12 precursors (halides, carbonyls and RuO₄), for each molecule of precursor, the mean absolute error was 1.57 eV (47% of the mean size) in rev-vdW-DF2, 1.59 (47%) in r²SCAN+rVV10, 1.94 (57%) in optB88-vdW and 1.76 (52%) in RPBE. Every one was too far uphill in every method, so the methods' spread doesn't show this error. VASP repeated three of them in all but RPBE, and was a further 0.05 to 0.36 eV uphill (2% to 13% of the error). In rev-vdW-DF2, 93 differences between them of over 0.3 eV (5.1 on average) were 15% off, and 95% had the right sign. So rev-vdW-DF2 missed our pass mark (0.5 eV and 15%). For 3 that burn two precursors' ligands, the mean absolute error was 5.53 eV (8.9% of the mean size) in rev-vdW-DF2, 4.46 (7.1%) in r²SCAN+rVV10, 5.67 (9.1%) in optB88-vdW and 4.88 (7.8%) in RPBE. So rev-vdW-DF2 missed our pass mark (the same).", "Against 15 barriers of small molecules on Ru, Rh, Ir and NiAl, derived from measurements (three are those of functionals that match molecular beams, one of them RPBE), the mean absolute error was 0.41 eV (46% of the mean size) in rev-vdW-DF2, 0.50 (55%) in r²SCAN+rVV10, 0.35 (39%) in optB88-vdW and 0.16 (18%) in RPBE. On average rev-vdW-DF2 put the 7 from the gas 0.56 eV (77%) too low, the 5 splittings on the surface 0.29 eV (31%) too low and the 3 recombinations 0.28 eV (22%) too high. In rev-vdW-DF2, 29 differences between them of over 0.2 eV (0.87 on average) were 58% off, and 86% had the right sign. So rev-vdW-DF2 missed our pass mark (0.2 eV and 25%, with differences under 50% off and 85% right in sign). RPBE met it. Trends between faces are barely tested. No measured case had a halogen, a precursor or a large ligand, or was on Mo or a silicide.", "Against 9 binding energies of H, O and small molecules on Ru, Rh and Ir, derived from measurements, the mean absolute error was 0.33 eV (29% of the mean size) in rev-vdW-DF2, 0.49 (43%) in r²SCAN+rVV10, 0.33 (29%) in optB88-vdW and 0.29 (25%) in RPBE. In rev-vdW-DF2, all of them were too strong. RPBE's error is mostly that of NH₃ and two alkanes, which it binds too weakly or not at all. In rev-vdW-DF2, 7 differences between them of over 0.2 eV (0.61 on average) were 25% off, and 100% had the right sign. So rev-vdW-DF2 missed our pass mark (0.2 eV and 25%, with differences under 50% off and 85% right in sign). Trends between faces are barely tested. No measured case had a halogen, a precursor or a large ligand, or was on Mo or a compound."], "this_network": {"fragments": 58, "steps": {"with a saddle": 73, "with no saddle on their lowest proposed path": 2, "with an estimated top": 6, "dropped, since a fragment of theirs falls apart by itself": 1, "left out for want of a value": 1}, "layers": 11, "left_out": ["RuCl* + H* → Ru* + HCl*"]}, "how_steps_are_given": "Each functional's list is the reaction energy and the barrier (electronic, in eV), and log10 of the rate constant per second at 200, 300 and 400 °C. All are for the bare face, and count from reactants that lie apart, so crowding changes them. A rate is the constant times each reactant's coverage, and a landing's is for one site at its dose's pressure. The bonds and the prefactor are rev-vdW-DF2's, and the prefactor goes with the electronic barrier at 300 °C. The lists of fastest steps rank only scissions, chosen transfers and desorption, and not additions or most other reverse steps, which may be faster.", "cycle": {"simulation": "rev-vdW-DF2's at 250 °C", "outcome": "unlimited growth, off the film's composition; the co-reactant by itself, from the clean face, goes on depositing its own metal", "its last cycle's balance for each Ru atom, to two figures, without traces but with side reactions, which an endless supply of gas can make huge": "0.97 RuCl4(g) → Ru(s) + 2 Cl2(g)", "doubt": "For its gases to leave at 250 °C, the model's crowding has to weaken their binding: Cl2's by at least 3.9 eV. On a real face they may stay, or react in another way.", "route": "One closed route along that cycle's net flows, for one unit of Ru. Others run beside it, so its net reaction needn't be the balance. By rev-vdW-DF2's free energies, about 1e-2 Pa of each by-product would stop it, and the model lets none build up. On balance this route takes up no Al(CH3CH(CH2)CH3)3.", "net": {"reaction": "RuCl4(g) → Ru(s) + 2 Cl2(g)", "electronic energy, and free energy at 200, 300 and 400 °C with each gas at 1 bar, in eV": {"rev-vdW-DF2": [1.52, 1.0, 0.9, 0.8], "r²SCAN+rVV10": [1.99, 1.47, 1.37, 1.27], "optB88-vdW": [1.71, 1.19, 1.09, 1.0], "RPBE": [1.89, 1.38, 1.28, 1.18]}, "agreement": "The functionals agree on the sign at 300 °C, where they differ by up to 0.47 eV, or 41% of its mean size.", "by_other_methods": {"about": "Enthalpy at 298 K, partly from measurement. The gases and the solid's free atoms are in each method, in Gaussians, with rev-vdW-DF2's vibrations. The atoms condense by their elements' measured enthalpies of sublimation (CRC Handbook, 2000), and a compound forms from its elements in rev-vdW-DF2. It has no spin–orbit coupling, whose lowering of a heavy atom would put deposition further downhill. No rate or simulation uses it. Against the tabulated enthalpies of 12 reductions of gaseous halides and oxides by H₂, the mean absolute error was 0.46 eV (20% of the mean size) in ωB97M-V, 0.55 (23%) in ωB97M(2) and 0.35 (15%) in CCSD(T). So ωB97M-V missed our pass mark (0.5 eV and 15%). On the 26 reactions by which the slabs' methods were checked, the mean absolute error was 0.72 eV (21% of the mean size) in ωB97M-V, 0.85 (25%) in ωB97M(2) and 0.32 (9.4%) in CCSD(T). On the 3 that burn ligands, the mean absolute error was 1.68 eV (2.7% of the mean size) in ωB97M-V, 1.68 (2.7%) in ωB97M(2) and 0.32 (2.1%) in CCSD(T) (on the 1 that gave a value). No scored case had Rh or Ir.", "enthalpy_at_25_°C_eV": {"CCSD(T)": 0.99, "ωB97M-V": 0.87, "ωB97M(2)": 1.38}}}, "doses": [{"dose": "RuCl4", "sum": "RuCl4(g) → Ru(s) + 2 Cl2(g)", "steps": [{"step": "RuCl4(g) → RuCl4*", "rev-vdW-DF2": [-6.84, 0.0, 3.7, 3.7, 3.6], "r²SCAN+rVV10": [-7.04, 0.0, 3.3, 3.7, 3.6], "optB88-vdW": [-6.94, 0.0, 3.7, 3.7, 3.6], "RPBE": [-5.5, 0.0, 3.7, 3.7, 3.6]}, {"step": "RuCl4* → RuCl3* + Cl*", "rev-vdW-DF2": [-0.22, 0.53, 7.6, 8.6, 9.2], "r²SCAN+rVV10": [0.02, 0.57, 7.1, 8.2, 8.9], "optB88-vdW": [-0.29, 0.47, 8.2, 9.1, 9.7], "RPBE": [-0.48, 0.47, 8.2, 9.0, 9.7], "bonds_at_the_saddle": "Ru–Cl 3.03 Å", "log10_prefactor": 13.2}, {"step": "RuCl3* → RuCl2* + Cl*", "rev-vdW-DF2": [-0.58, 0.01, 12.2, 12.2, 12.3], "r²SCAN+rVV10": [-0.52, 0.05, 11.8, 11.9, 12.0], "optB88-vdW": [-0.6, 0.01, 12.3, 12.3, 12.3], "RPBE": [-0.74, 0.0, 12.5, 12.5, 12.5], "bonds_at_the_saddle": "Ru–Cl 3.19 Å", "log10_prefactor": 12.4}, {"step": "RuCl2* → RuCl* + Cl*", "rev-vdW-DF2": [-0.54, 0.31, 9.3, 9.9, 10.3], "r²SCAN+rVV10": [-0.35, 0.48, 7.6, 8.5, 9.1], "optB88-vdW": [-0.6, 0.27, 9.8, 10.3, 10.7], "RPBE": [-0.8, 0.27, 9.8, 10.3, 10.6], "bonds_at_the_saddle": "Ru–Cl 3.13 Å", "log10_prefactor": 12.7}, {"step": "RuCl* → Ru* + Cl*", "rev-vdW-DF2": [0.06, 0.56, 6.5, 7.5, 8.3], "r²SCAN+rVV10": [0.13, 0.62, 5.9, 7.0, 7.8], "optB88-vdW": [0.0, 0.53, 6.9, 7.8, 8.5], "RPBE": [0.06, 0.64, 5.6, 6.8, 7.6], "bonds_at_the_saddle": "Ru–Cl 3.09 Å", "log10_prefactor": 12.5}, {"step": "2 Cl* → Cl2(g)", "times": "2", "note": "No minimum was found for Cl2*, whose pieces stand for it.", "rev-vdW-DF2": [5.58, 5.58, -44.2, -34.0, -26.8], "r²SCAN+rVV10": [5.79, 5.79, -46.3, -35.7, -28.3], "optB88-vdW": [5.75, 5.75, -46.0, -35.4, -28.1], "RPBE": [5.23, 5.23, -40.5, -30.9, -24.2], "log10_prefactor": 15.1}, {"step": "Ru* → Ru(s)", "reaction_energy_eV": {"rev-vdW-DF2": -1.54, "r²SCAN+rVV10": -1.83, "optB88-vdW": -1.37, "RPBE": -1.11}}]}]}, "competing_reactions": {"fastest_steps_of_each_reactant_and_ligand": {"RuCl4*": [{"step": "Al(CH3CH(CH2)CH3)2* + RuCl4* → Al(CH3CH(CH2)CH3)2Cl* + RuCl3*", "rev-vdW-DF2": [-0.7, 0.16, 10.3, 10.6, 10.9], "r²SCAN+rVV10": [-0.59, 0.29, 8.9, 9.5, 9.9], "optB88-vdW": [-0.73, 0.1, 11.0, 11.2, 11.4], "RPBE": [-0.74, 0.55, 6.2, 7.3, 8.0], "bonds_at_the_saddle": "Ru–Cl 2.79 Å, Al–Cl 2.72 Å", "log10_prefactor": 12.1}, {"step": "RuCl4* + Al* → RuCl3* + AlCl*", "note": "Its top is the highest of several saddles.", "rev-vdW-DF2": [-0.12, 0.4, 8.4, 9.2, 9.7], "r²SCAN+rVV10": [0.09, 0.53, 7.1, 8.1, 8.7], "optB88-vdW": [-0.17, 0.37, 8.8, 9.4, 9.9], "RPBE": [-0.24, 0.61, 6.2, 7.3, 8.1], "bonds_at_the_saddle": "Ru–Cl 2.40 Å, Cl–Al 3.25 Å", "log10_prefactor": 12.7}, {"step": "Al(CH3CH(CH2)CH3)3* + RuCl4* → Al(CH3CH(CH2)CH3)3Cl* + RuCl3*", "note": "In DFT further bonds parted beyond its top.", "rev-vdW-DF2": [-0.13, 0.44, 7.8, 8.6, 9.1], "r²SCAN+rVV10": [0.11, 0.39, 8.3, 9.0, 9.5], "optB88-vdW": [-0.29, 0.35, 8.7, 9.4, 9.8], "RPBE": [-0.65, 0.67, 5.3, 6.5, 7.4], "bonds_at_the_saddle": "Ru–Cl 3.24 Å, Al–Cl 4.12 Å", "log10_prefactor": 12.4}, {"step": "RuCl4* → RuCl4(g)", "rev-vdW-DF2": [6.84, 6.84, -53.9, -41.4, -32.6], "r²SCAN+rVV10": [7.04, 7.04, -56.1, -43.2, -34.1], "optB88-vdW": [6.94, 6.94, -55.0, -42.3, -33.4], "RPBE": [5.5, 5.5, -39.6, -29.6, -22.6], "log10_prefactor": 18.7}], "Al(CH3CH(CH2)CH3)3*": [{"step": "Al(CH3CH(CH2)CH3)3* + RuCl4* → Al(CH3CH(CH2)CH3)3Cl* + RuCl3*", "values": "as above"}, {"step": "Al(CH3CH(CH2)CH3)3* → Al(CH3CH(CH2)CH3)2* + CH3CH(CH2)CH3*", "rev-vdW-DF2": [0.1, 0.71, 5.9, 7.3, 8.2], "r²SCAN+rVV10": [0.26, 1.01, 2.8, 4.7, 6.0], "optB88-vdW": [0.06, 0.62, 6.9, 8.1, 8.9], "RPBE": [-0.19, 0.34, 9.9, 10.5, 11.0], "bonds_at_the_saddle": "Al–C 3.27 Å", "log10_prefactor": 13.5}, {"step": "Al(CH3CH(CH2)CH3)3* → Al(CH3CH(CH2)CH3)3(g)", "rev-vdW-DF2": [1.69, 1.69, 1.8, 4.8, 6.9], "r²SCAN+rVV10": [1.83, 1.83, 0.3, 3.6, 5.9], "optB88-vdW": [1.78, 1.78, 0.9, 4.1, 6.3], "RPBE": [-0.21, 0.0, 13.0, 13.1, 13.1], "log10_prefactor": 19.7}], "CH3CH(CH2)CH3*": [{"step": "CH3CH(CH2)CH3* → CH3C(CH2)CH3* + H*", "rev-vdW-DF2": [0.45, 0.93, 4.1, 5.7, 6.8], "r²SCAN+rVV10": [0.73, 1.0, 3.4, 5.1, 6.3], "optB88-vdW": [0.37, 0.91, 4.3, 5.8, 6.9], "RPBE": [0.59, 0.98, 3.5, 5.2, 6.4], "bonds_at_the_saddle": "C–H 2.07 Å", "log10_prefactor": 13.8}]}, "the_precursor_alone": {"about": "One dose and purge of the precursor on the clean face at 400 °C, in rev-vdW-DF2's simulation.", "gases_given_off_less_taken_up_per_nm2": {"Cl2(g)": 12, "RuCl4(g)": -8.4, "AlCl3(g)": 0.18, "RuCl3(g)": 0.031}, "left_on_each_nm2": {"Cl*": 6.7, "AlCl3*": 0.73}, "doubt": "For its gases to leave at 400 °C, the model's crowding has to weaken their binding: Cl2's by at least 3.4 eV. On a real face they may stay, or react in another way.", "one_of_its_routes": "RuCl4(g) → Ru(s) + 2 Cl2(g)", "steps": [{"step": "RuCl4(g) → RuCl4*", "values": "as above"}, {"step": "RuCl4* → RuCl3* + Cl*", "values": "as above"}, {"step": "RuCl3* → RuCl2* + Cl*", "values": "as above"}, {"step": "RuCl2* → RuCl* + Cl*", "values": "as above"}, {"step": "RuCl* → Ru* + Cl*", "values": "as above"}, {"step": "2 Cl* → Cl2(g)", "times": "2", "values": "as above"}, {"step": "Ru* → Ru(s)", "values": "as above"}]}, "by_thermodynamics": {"about": "Each reactant's most favourable overall reaction by itself or with the film, whatever its rate, among the calculated solids and this network's gases, by rev-vdW-DF2's free energy at 300 °C.", "RuCl4": {"reaction": "4/3 RuAl(s) + RuCl4(g) → 4/3 AlCl3(s) + 7/3 Ru(s)", "electronic energy, and free energy at 200, 300 and 400 °C with each gas at 1 bar, in eV": {"rev-vdW-DF2": [-5.93, -4.76, -4.53, -4.3], "r²SCAN+rVV10": [-6.05, -4.88, -4.65, -4.42], "optB88-vdW": [-6.16, -4.99, -4.76, -4.54], "RPBE": [-4.02, -2.85, -2.62, -2.4]}, "agreement": "The functionals agree on the sign at 300 °C, where they differ by up to 2.14 eV, or 52% of its mean size."}, "Al(CH3CH(CH2)CH3)3": {"reaction": "2 RuAl(s) + Al(CH3CH(CH2)CH3)3(g) → Ru2Al3(s) + 21/4 C(s) + 27/4 CH4(g)", "electronic energy, and free energy at 200, 300 and 400 °C with each gas at 1 bar, in eV": {"rev-vdW-DF2": [-3.47, -7.3, -8.0, -8.69], "r²SCAN+rVV10": [-3.66, -7.48, -8.19, -8.87], "optB88-vdW": [-3.37, -7.19, -7.9, -8.58], "RPBE": [-3.77, -7.59, -8.3, -8.98]}, "agreement": "The functionals agree on the sign at 300 °C, where they differ by up to 0.40 eV, or 5% of its mean size."}}, "decomposition_in_the_gas": {"method": "Single points in Gaussian bases in our DFT code, on PBE0-D3(BJ) structures, for the single steps that a search with the learned potential OrbMol-v2 found likeliest. Saddles have transition-state theory's rates, and bonds that break without one a ceiling, from rejoining at every collision. The rates are for 10 Pa of the vapour in 100 Pa of N2, and are forward ones alone, so less is lost where the products rejoin. Surfaces, chains and routes of several steps aren't counted, and can be far faster. Against 5 measured rates of silanes' and aluminium alkyls' eliminations at high pressure, the rates were off by a mean factor of 18.1 in ωB97M-V, 19.8 in PBE0-D3(BJ) and 86.0 in r²SCAN-D4. As free-energy barriers, in ωB97M-V, 8 differences between them of over 0.2 eV (0.68 on average) were 29% off, and 100% had the right sign. So ωB97M-V missed our pass mark (tenfold, with differences under 50% off and 85% right in sign). No transition metal's rate was checked, nor the slowing at low pressure. These rates aren't in the simulation.", "RuCl4": {"fastest_at_400_°C": "RuCl4 → RuCl3 + Cl", "doubts": ["Some of these results are doubtful; see the notes after them."], "log10 of a ceiling on the calculated channels' forward rate per second at 200, 300 and 400 °C": {"ωB97M-V": [-10.2, -6.2, -3.5], "PBE0-D3(BJ)": [-10.6, -6.5, -3.8], "r²SCAN-D4": [-12.3, -7.9, -4.9], "ωB97M(2)": [-12.5, -8.1, -5.0], "CCSD(T)": [-9.8, -5.9, -3.2]}, "notes_on_the_results": {"doubts": ["The fastest channel, RuCl4 → RuCl3 + Cl, needs a change of spin, so its real rate may be lower by many powers of ten."]}}, "Al(CH3CH(CH2)CH3)3": {"fastest_at_400_°C": "Al(CH3CH(CH2)CH3)3 → AlH(CH3CH(CH2)CH3)2 + CH3C(CH2)CH3", "doubts": ["Some of these results are doubtful; see the notes after them."], "log10 of the calculated channels' forward rate per second at 200, 300 and 400 °C": {"ωB97M-V": [1.4, 3.6, 5.1], "PBE0-D3(BJ)": [2.2, 4.3, 5.7], "r²SCAN-D4": [3.6, 5.4, 6.4], "ωB97M(2)": [1.1, 3.3, 4.9], "CCSD(T)": [1.1, 3.3, 4.9]}, "notes_on_the_results": {"doubts": ["This molecule is one of the check's. At 140 °C and high pressure, ωB97M-V's rate for single molecules is 280 times too fast."]}}}}, "simulated_growth": {"about": "Simulated every 25 °C. Growth is the metal's atoms a nm² in the last cycle, and counts from 0.15. It's unlimited, as in chemical vapour deposition, if it's over 30 or if a dose of the precursor by itself still deposits over a quarter as much after 200 to 1,900 s of it, on the shared steps, which lack any traps or routes that this cycle's add. That deposit may then still be changing, by tenfold or more. What one reactant deposits otherwise is named at about that share, and etching is a net loss of the metal. Such rates assume an endless supply of gas. Self-limited growth needn't be saturated, since the cycle may clear the residues that stop a reactant by itself. A window is where growth is self-limited, the metal's share of the deposit is within 9 at.% of the film's, the precursor doesn't go on depositing with its residues, and no foreign solid is named. One is named only if it's favoured at the end of every dose (in unlimited growth, of the precursor's), among the elements and the incomplete set of compounds, nearly all binary, that were calculated. The face also has to hold over one atom a nm² of each of its foreign elements, even if only in whole ligands, so a solid may be favoured within a window too. Of several, the one that gains most for each of its atoms is named, though another may be more stable. All four functionals put every checked deposition from a halide, a carbonyl or RuO4 too far uphill, by about half of its enthalpy's mean size, so a lack of growth, or etching, may be false even where they agree.", "doubt": "Any metal from the precursor by itself grows at this compound face's rates, though it would soon cover the face, so such growth may be false. RuCl3 (which is assumed to be as volatile as RuI3) leaves as fast as its vapour pressure in the model allows at 400 to 600 °C in rev-vdW-DF2; 350 to 600 °C in r²SCAN+rVV10; 425 to 650 °C in optB88-vdW. That rate is an upper bound, and the pressure can be several powers of ten off, so any etching, onset or end of growth there is unsure. Each functional takes free RuCl4 at its own lowest spin, with 0 unpaired electrons in rev-vdW-DF2, but 4 in r²SCAN+rVV10. On the face they all began from rev-vdW-DF2's spin, so one that favours another may bind it too weakly, by up to several tenths of an eV. In rev-vdW-DF2 at 300 to 400 °C a dose converts or removes nearly all of the main solid in the one layer within reach, so with a deeper reach it might go on.", "rev-vdW-DF2": {"outcomes": {"50 °C": "no growth of RuAl, with solid AlCl3 favoured; the co-reactant by itself, from the clean face, goes on depositing its own metal", "75 to 225 °C": "no growth of RuAl; the co-reactant by itself, from the clean face, goes on depositing its own metal", "250 to 275 °C": "unlimited growth, off the film's composition; the co-reactant by itself, from the clean face, goes on depositing its own metal", "300 to 375 °C": "the cycles deposit an excess of the co-reactant's metal, off the film's composition; a dose converts or removes nearly all of the main solid within reach, so the amounts may depend on that assumed depth; the co-reactant by itself, from the clean face, goes on depositing its own metal", "400 to 475 °C": "unlimited growth, off the film's composition; a dose converts or removes nearly all of the main solid within reach, so the amounts may depend on that assumed depth; the co-reactant by itself, from the clean face, goes on depositing its own metal", "500 to 650 °C": "unlimited growth, off the film's composition; the co-reactant by itself, from the clean face, goes on depositing its own metal"}, "°C": [100, 150, 200, 250, 300, 350, 400], "Ru in a cycle": [0, 0, 0.014, 0.28, 11, 12, 17], "Al in a cycle": [0, 0, 0, 0, 710000, 3400000, 6800000], "Ru from the precursor alone": [0, 0, 0.0052, 0.14, 0.86, 2.3, 6.3], "atoms from Al(CH3CH(CH2)CH3)3 alone, in one dose after a long exposure of the clean face": [26, 740, 12000, 110000, 710000, 3500000, 6800000], "at_225_°C_where_the_cycles_give_no_growth": {"left_on_each_nm2": {"RuCl4*": 3.1, "Al(CH3CH(CH2)CH3)3Cl*": 1.3, "Cl*": 0.56}, "most_limiting_step": "RuCl4* → RuCl4(g), in the dose and purge of Al(CH3CH(CH2)CH3)3. Its barrier on the bare face is 6.84 eV. Made ten times faster both ways, it raises the growth a few cycles later from 0.079 to 0.13, the most of 4 tried that pile up no residue. Over the last 20 of 200 more cycles the mean growth is 0.13 with that haste, and 0.079 without."}}, "r²SCAN+rVV10": {"outcomes": {"50 °C": "no growth of RuAl, with solid AlCl3 favoured", "75 to 250 °C": "no growth of RuAl; the co-reactant by itself, from the clean face, goes on depositing its own metal", "275 °C": "the cycles deposit an excess of the co-reactant's metal, off the film's composition; the co-reactant by itself, from the clean face, goes on depositing its own metal", "300 to 650 °C": "the cycles deposit an excess of the co-reactant's metal, off the film's composition; a dose converts or removes nearly all of the main solid within reach, so the amounts may depend on that assumed depth; the co-reactant by itself, from the clean face, goes on depositing its own metal"}, "°C": [100, 150, 200, 250, 300, 350, 400], "Ru in a cycle": [0, 0, 0, 0, 6.3, 9.4, 10], "Al in a cycle": [0, 0, 0, 0, 180000, 690000, 1400000], "Ru from the precursor alone": [0, 0, 0, 0, 0.01, 0.14, 0.78], "atoms from Al(CH3CH(CH2)CH3)3 alone, in one dose after a long exposure of the clean face": [2.9, 95, 2000, 23000, 180000, 690000, 1400000], "at_250_°C_where_the_cycles_give_no_growth": {"left_on_each_nm2": {"RuCl4*": 3.2, "Al(CH3CH(CH2)CH3)3Cl*": 1.3, "Cl*": 0.073}, "most_limiting_step": "Al* + Cl* → AlCl*, in the dose and purge of Al(CH3CH(CH2)CH3)3. Its barrier on the bare face is 0.41 eV. Made ten times faster both ways, it raises the growth a few cycles later from 0.0011 to 0.0034, the most of 17 tried that pile up no residue. Over the last 20 of 200 more cycles the mean growth is 0.0022 with that haste, and 0.001 without."}}, "optB88-vdW": {"outcomes": {"50 °C": "no growth of RuAl, with solid AlCl3 favoured", "75 to 225 °C": "no growth of RuAl; the co-reactant by itself, from the clean face, goes on depositing its own metal", "250 to 275 °C": "unlimited growth, off the film's composition; the co-reactant by itself, from the clean face, goes on depositing its own metal", "300 °C": "unlimited growth, off the film's composition, with solid C favoured; the co-reactant by itself, from the clean face, goes on depositing its own metal", "325 to 375 °C": "the cycles deposit an excess of the co-reactant's metal, off the film's composition; a dose converts or removes nearly all of the main solid within reach, so the amounts may depend on that assumed depth; the co-reactant by itself, from the clean face, goes on depositing its own metal", "400 to 500 °C": "unlimited growth, off the film's composition; a dose converts or removes nearly all of the main solid within reach, so the amounts may depend on that assumed depth; the co-reactant by itself, from the clean face, goes on depositing its own metal", "525 to 650 °C": "unlimited growth, off the film's composition; the co-reactant by itself, from the clean face, goes on depositing its own metal"}, "°C": [100, 150, 200, 250, 300, 350, 400], "Ru in a cycle": [0, 0, 0.013, 0.32, 1.6, 13, 16], "Al in a cycle": [0, 0, 0, 0, 0, 2100000, 7200000], "Ru from the precursor alone": [0, 0, 0.0058, 0.14, 1.1, 2.1, 5.0], "atoms from Al(CH3CH(CH2)CH3)3 alone, in one dose after a long exposure of the clean face": [11, 340, 5900, 59000, 410000, 2100000, 7200000], "at_225_°C_where_the_cycles_give_no_growth": {"left_on_each_nm2": {"RuCl4*": 3.0, "Al(CH3CH(CH2)CH3)3Cl*": 1.3, "Cl*": 1.0}, "most_limiting_step": "2 Cl* → Cl2(g), in the dose and purge of RuCl4. Its barrier on the bare face is 5.75 eV. Made ten times faster both ways, it raises the growth a few cycles later from 0.079 to 0.18, the most of 4 tried that pile up no residue. Over the last 20 of 200 more cycles the mean growth is 0.18 with that haste, and 0.079 without."}}, "RPBE": {"outcomes": {"50 °C": "no growth of RuAl, with solid AlCl3 favoured", "75 to 175 °C": "no growth of RuAl", "200 to 225 °C": "unlimited growth, off the film's composition", "250 to 400 °C": "no growth of RuAl", "425 to 650 °C": "unlimited growth, off the film's composition"}, "°C": [100, 150, 200, 250, 300, 350, 400], "Ru in a cycle": [0, 0.021, 0.31, 0.035, -0.013, -0.013, 0.1], "Al in a cycle": [0, 0, 0, 0, -0.017, -0.013, 0], "Ru from the precursor alone": [0, 0, 0.15, 0.036, -0.011, 0, 0.1], "earlier_cycles_that_did_grow_where_the_last_doesn't,_if_ten_or_more": {"350 °C": 21}, "at_175_°C_where_the_cycles_give_no_growth": {"left_on_each_nm2": {"Cl*": 5.9, "RuCl4*": 0.77, "Al(CH3CH(CH2)CH3)3Cl*": 0.1}, "most_limiting_step": "2 Cl* → Cl2(g), in the dose and purge of RuCl4. Its barrier on the bare face is 5.23 eV. Made ten times faster both ways, it raises the growth a few cycles later from 0.15 to 0.46, the most of 4 tried that pile up no residue. Over the last 20 of 200 more cycles the mean growth is 0.46 with that haste, and 0.15 without."}}, "rev-vdW-DF2, if every adsorbate crowds every other": {"50 °C": "no growth of RuAl, with solid AlCl3 favoured", "75 °C": "no growth of RuAl", "100 to 225 °C": "no growth of RuAl; the co-reactant by itself, from the clean face, goes on depositing its own metal", "250 to 650 °C": "unlimited growth, off the film's composition; the co-reactant by itself, from the clean face, goes on depositing its own metal"}, "rev-vdW-DF2, if a metal atom can join or leave the film with one halogen, as at a kink": {"50 °C": "no growth of RuAl, with solid AlCl3 favoured; the co-reactant by itself, from the clean face, goes on depositing its own metal", "75 to 225 °C": "no growth of RuAl; the co-reactant by itself, from the clean face, goes on depositing its own metal", "250 to 275 °C": "unlimited growth, off the film's composition; the co-reactant by itself, from the clean face, goes on depositing its own metal", "300 to 350 °C": "the cycles deposit an excess of the co-reactant's metal, off the film's composition; a dose converts or removes nearly all of the main solid within reach, so the amounts may depend on that assumed depth; the co-reactant by itself, from the clean face, goes on depositing its own metal", "375 to 450 °C": "unlimited growth, off the film's composition; a dose converts or removes nearly all of the main solid within reach, so the amounts may depend on that assumed depth; the co-reactant by itself, from the clean face, goes on depositing its own metal", "475 to 650 °C": "unlimited growth, off the film's composition; the co-reactant by itself, from the clean face, goes on depositing its own metal"}}, "one_simulated_cycle": {"about": "Cycle 100 of rev-vdW-DF2's simulation at 250 °C, on each nm². Only the largest amounts are given.", "doses": [{"dose": "RuCl4", "gases_given_off_less_taken_up": {"Cl2(g)": 0.56, "RuCl4(g)": -0.38}, "left_after_its_purge": {"RuCl4*": 3.0, "Al(CH3CH(CH2)CH3)3Cl*": 1.3, "Cl*": 0.83}, "change_in_solids": {"Ru(s)": 0.13}}, {"dose": "Al(CH3CH(CH2)CH3)3", "gases_given_off_less_taken_up": {"RuCl4(g)": 0.1}, "left_after_its_purge": {"RuCl4*": 2.7, "Cl*": 1.4, "Al(CH3CH(CH2)CH3)3Cl*": 1.3}, "change_in_solids": {"Ru(s)": 0.15}}]}, "simulated_window_up_to_400_°C": {"rev-vdW-DF2": "none", "r²SCAN+rVV10": "none", "optB88-vdW": "none", "RPBE": "none", "agreement": "No functional has one.", "rev-vdW-DF2, if every adsorbate crowds every other": "none", "rev-vdW-DF2, if the steps whose tops weren't found have no barrier": "none", "rev-vdW-DF2, if a metal atom can join or leave the film with one halogen, as at a kink": "none"}}